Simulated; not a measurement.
{"formula": "La3BiO4Br4", "space_group": "Pmm2", "property": "band gap", "method": {"name": "HSE06, without phonons or spin–orbit coupling, but for the values that name the coupling", "program": "dft", "known_error": "In our tests on 56 compounds of Tl, Pb or Bi, HSE06 without spin–orbit coupling missed the measured gap by 0.5 eV on average, and was usually too wide."}, "notes": ["The change that spin–orbit coupling makes to the gap is from HSE06 made self-consistent with it.", "In our tests on 16 gaps under 4 eV, HSE06 with the coupling was 0.2 eV narrower than measured on average, and it can be 1 eV narrower in an ionic crystal.", "Coordinates of k are in the reciprocal axes of the conventional cell."], "caution": "The crystal's structure or ground state is in some doubt; see the notes after the results.", "structure": {"cell": {"a": 4.09, "b": 8.16, "c": 7.609}, "sites": [["La", "1a", 0, 0, 0], ["La", "2h", 0.5, 0.2495, 0.3295], ["Bi", "1b", 0, 0.5, 0.0209], ["O", "1c", 0.5, 0, 0.1664], ["O", "1d", 0.5, 0.5, 0.1624], ["O", "2g", 0, 0.2585, 0.1654], ["Br", "1a", 0, 0, 0.5183], ["Br", "1b", 0, 0.5, 0.5207], ["Br", "2h", 0.5, 0.2431, 0.803]], "relaxed_in": "r²SCAN+rVV10", "starting_structure": "a calculated one, made by putting other elements into a structure from the Materials Project or the Crystallography Open Database and relaxing it with the learned potential PET-OMat"}, "values": {"band_gap_eV": 4.51, "gap_type": "indirect", "valence_top_at": "zone-boundary point k = (0, 0.5, 0)", "conduction_bottom_at": "zone-boundary point k = (0, 0.5, 0.5)", "least_direct_gap_eV": 4.64, "least_direct_gap_at": "zone-boundary point k = (0, 0.5, 0.5)", "band_gap_with_spin_orbit_eV": 3.81, "least_direct_gap_with_spin_orbit_eV": 3.98}, "ground_state": {"method": "r²SCAN+rVV10", "program": "dft", "energy_above_hull_meV_per_atom": 7, "band_gap_eV": 3.9, "band_gap_with_spin_orbit_eV": 3.2, "magnetic_order": "none"}, "notes_on_the_results": {"notes": ["The remaining notes are on the crystal's structure and ground state.", "The crystal's strongest bonds, judged by their lengths, formed layers before its relaxation, and now form a three-dimensional network."]}, "run_times": {"this_property": ["HSE06 single point with band energies, 2 runs (12 atoms): 15 s (16 k-points, bands at 4 k-points) and 22 s (45 k-points, bands at 6 k-points) on 16 vCPUs.", "HSE06+SOC single point with band energies (12 atoms, 16 k-points, bands at 4 k-points): 66 s on 16 vCPUs (AMD EPYC).", "Together these used 27 vCPU-minutes."]}}